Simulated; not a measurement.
{"formula": "Eu3FeO6", "space_group": "Cmc2_1", "property": "spontaneous polarisation and its reversal", "method": {"name": "r²SCAN+U (U = 2.5 eV on Fe), by the Berry phase along a path from a relaxed non-polar structure, at 0 K", "program": "The DFT code, with our own scripts for that structure, the path, the branch and the barrier", "known_error": "In our tests on 22 ferroelectric phases, the polarisation at 0 K was typically 28% from the one measured at finite temperature and usually too high, by half or more in all five with barriers under 5 meV per atom. At worst it was 6.6 times the measured one in SrBi₂Ta₂O₉ and 3.5 times in Sn₂P₂S₆, or 1.9 and 2.3 times other published values, which we took up only after seeing those misses. No measurement tests the barrier or the field."}, "notes": ["The polarisation by this route is the change from the reference, a non-polar structure halfway to the reversed crystal, on the one branch that the Berry phase follows over 10 points of a path from there to the crystal, which are interpolated and not relaxed. It is the charge that this route carries, and one that moves other atoms, or turns whole molecules, can give another size or the opposite sign.", "The reference is the top of the path. Another route could be easier.", "References were sought only in the crystal's primitive cell. An antipolar order that needs a larger cell wasn't tried, and could lie far lower, even below the crystal.", "The remaining notes are on the crystal's structure and ground state.", "r²SCAN puts Eu's filled 4f levels too high, which narrows the gap of a compound of divalent Eu or closes it, and its volume can be 5% too small. It also binds trivalent Eu too weakly, by about 0.6 eV for each Eu atom beyond its usual error, in our test against measurement.", "Beside the open 4f shell of trivalent Ce, Eu or Yb, the gap in r²SCAN+U usually opens at the 4f levels, and was 4 to 8 times too narrow in our tests on five oxides.", "r²SCAN+U can choose the wrong magnetic order, or give one to a crystal that really has none."], "caution": "Some of these results are doubtful; see the notes after them.", "values": {"spontaneous_polarisation_μC_per_cm2": null, "switching_barrier_upper_bound_meV_per_atom": 187, "polar_well_depth_upper_bound_meV_per_atom": null, "ideal_switching_field_upper_bound_MV_per_cm": null, "polarisation_by_this_route_μC_per_cm2": 29.1, "its_components_along_the_axes_μC_per_cm2": {"c": 29.1}, "quanta_between_branches_μC_per_cm2": {"c": 31.2}, "shifts_along_the_polarisation_Å": {"Eu1": -0.01, "Eu2": 0.2, "Fe": 0.41, "O1": -0.24, "O2": -0.16, "O3": 0.09, "O4": 0.1}, "reference_band_gap_eV": 0.19, "reference_energy_above_the_crystal_meV_per_atom": null, "reference_structure": {"space_group": "C2/c", "cell": {"a": 9.009, "b": 11.152, "c": 5.586, "beta": 90.25}, "sites": [["Eu", "4e", 0, 0.6087, 0.25], ["Eu", "8f", 0.2119, 0.1144, 0.7265], ["Fe", "4e", 0, 0.1454, 0.25], ["O", "4a", 0, 0, 0], ["O", "4c", 0.25, 0.25, 0], ["O", "8f", 0.0922, 0.2454, 0.4716], ["O", "8f", 0.1526, 0.4971, 0.0167]]}}, "structure": {"cell": {"a": 9.02, "b": 11.369, "c": 5.515}, "sites": [["Eu", "4a", 0, 0.1056, 0], ["Eu", "8b", 0.1928, 0.3937, 0.0394], ["Fe", "4a", 0, 0.3083, 0.5761], ["O", "4a", 0, 0.2851, 0.2377], ["O", "4a", 0, 0.4588, 0.7232], ["O", "8b", 0.155, 0.2363, 0.7551], ["O", "8b", 0.1602, 0.0155, 0.2713]], "relaxed_in": "r²SCAN+U (U = 2.5 eV on Fe)", "starting_structure": "a calculated one from the Materials Project"}, "ground_state": {"method": "r²SCAN+U", "program": "dft", "energy_above_hull_meV_per_atom": 2, "magnetic_order": "ferrimagnetic"}, "notes_on_the_results": {"notes": ["Those differ slightly, which adds to the error of any difference between the runs, and can by itself fail a check.", "The polarisation is given as this route's and not as the crystal's, since the route carries so little charge for its barrier that a field is unlikely to drive it.", "Relaxed with its symmetry held, the reference came out 187 meV per atom above the crystal. It is given with its own axes, origin and order of sites.", "The shifts of the crystal's sites run from the reference to the crystal, and are measured from the mean of the O atoms. The largest shift in any direction is 0.76 Å, of Fe.", "The ideal field, which is too unsure to be given as a value, came out as 173 MV/cm, from the path's steepest slope of the energy against the polarisation, with the whole crystal turning over at once. Real crystals switch at far lower fields, by moving the walls between domains, if they don't break down first.", "The path has a gap at every point that was calculated.", "Another reference, in space group P2_1/m, lies 191 meV per atom above the crystal. It gives no polarisation, since it came out with no gap, or one under 0.15 eV, which in a magnet may be a failing of the calculation.", "Another reference, in space group C2/c, lies 243 meV per atom above the crystal. It gives no firm polarisation, since it came out with no gap, or one under 0.15 eV, which in a magnet may be a failing of the calculation. Followed across the little gap that is left, its path gives a polarisation of 17.8 μC/cm² along −c and a barrier of at most 274 meV per atom, which are too unsure to be given as values.", "With a U this crystal's electrons have several states, which weren't searched again in the reference. That could therefore lie lower, so its energy, the well's depth and the field aren't given as values. Where a reference slides back into the crystal, it is relaxed again from a symmetric filling of the orbitals, which can leave it tens of meV per atom too high.", "The remaining notes are on the crystal's structure and ground state.", "Its Eu has a moment of about 6 μB, which marks it as trivalent, or nearly so. The real trivalent ion has no moment in its ground state, since its orbital moment, which is left out here, cancels its spin. r²SCAN+U also puts its one empty majority-spin 4f level at or just above the Fermi level, which closes any real gap or makes it far too narrow."]}, "run_times": {"this_property": ["r²SCAN+U relaxation, 5 runs (20 atoms, spin-polarised): from 60 s to 2.5 min (both of those: 150 k-points, 2 steps) on 16 vCPUs (Intel Xeon), summing to 7.7 min.", "r²SCAN+U single point, 3 runs (20 atoms, spin-polarised): from 33 s to 1.9 min (both of those: 336 k-points) on 16 vCPUs, summing to 3.6 min.", "r²SCAN+U single point with band energies, 4 runs (20 atoms, spin-polarised): from 60 s (128 k-points, bands at 10 k-points) to 2.3 min (336 k-points, bands at 224 k-points) on 16 vCPUs (Intel Xeon), summing to 6.7 min.", "r²SCAN+U single point with Berry-phase polarisation, 19 runs (20 atoms, 80 k-points, spin-polarised): 19 to 83 s each on 16 vCPUs, summing to 14 min.", "r²SCAN+U single point with Berry-phase polarisation (20 atoms, 80 k-points, spin-polarised): 2.1 min on 4 vCPUs (Intel Xeon).", "r²SCAN+U single point with Berry-phase polarisation, 3 runs (20 atoms, 80 k-points, spin-polarised): 2.9 to 4.3 min each on 16 vCPUs (Intel Xeon), summing to 11 min.", "r²SCAN+U single point with Berry-phase polarisation, with its SCF unconverged (20 atoms, 80 k-points, spin-polarised): 4.5 min on 16 vCPUs (Intel Xeon).", "Together these used 13 vCPU-hours."]}}